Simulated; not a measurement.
{"formula": "LaNi12B6", "space_group": "Cmc2_1", "property": "electric field gradients and quadrupole couplings", "method": {"name": "r²SCAN", "program": "our DFT code", "known_error": "In our tests on 74 crystals, 83 quadrupole couplings of various elements lay typically 10% from the measured ones, and within 25% four times in five, though small ones can be far off."}, "notes": ["The gradients are for atoms at rest. Vzz is the tensor's principal value of largest size. A coupling is the size of eQVzz/h, for the isotope's tabulated quadrupole moment Q (Stone, IAEA, INDC(NDS)-0833, 2021). A site's number counts its element's sites in the structure's order."], "caution": "Some of these results are doubtful; see the notes after them.", "structure": {"cell": {"a": 9.541, "b": 7.353, "c": 11.003}, "sites": [["La", "4a", 0, 0.1675, -0.0008], ["Ni", "4a", 0, 0.2251, 0.3989], ["Ni", "4a", 0, 0.4289, 0.5843], ["Ni", "8b", 0.1338, 0.0131, 0.2427], ["Ni", "8b", 0.1334, 0.3286, 0.7634], ["Ni", "8b", 0.1329, 0.3421, 0.2251], ["Ni", "8b", 0.1815, 0.1889, 0.5621], ["Ni", "8b", 0.1896, 0.4658, 0.4321], ["B", "4a", 0, 0.1642, 0.6682], ["B", "4a", 0, 0.4862, 0.3364], ["B", "8b", 0.2053, 0.1906, 0.3777], ["B", "8b", 0.2127, 0.4646, 0.6127]], "relaxed_in": "r²SCAN", "starting_structure": "a measured one from the Crystallography Open Database"}, "values": {"sites": {"La": {"Vzz_1e21_V_per_m2": -4.96, "asymmetry": 0.59, "isotope": "139La", "quadrupole_coupling_size_MHz": 24.7, "highest_NQR_line_MHz": 5.11}, "Ni1": {"Vzz_1e21_V_per_m2": 3.29, "asymmetry": 0.75, "isotope": "61Ni", "quadrupole_coupling_size_MHz": 12.9, "highest_NQR_line_MHz": 7.03}, "Ni2": {"Vzz_1e21_V_per_m2": 2.46, "asymmetry": 0.01, "isotope": "61Ni", "quadrupole_coupling_size_MHz": 9.65, "highest_NQR_line_MHz": 4.82}, "Ni3": {"Vzz_1e21_V_per_m2": 2.53, "asymmetry": 0.75, "isotope": "61Ni", "quadrupole_coupling_size_MHz": 9.9, "highest_NQR_line_MHz": 5.39}, "Ni4": {"Vzz_1e21_V_per_m2": 1.79, "asymmetry": 0.88, "isotope": "61Ni", "quadrupole_coupling_size_MHz": 7.01, "highest_NQR_line_MHz": 3.93}, "Ni5": {"Vzz_1e21_V_per_m2": -1.4, "asymmetry": 0.48, "isotope": "61Ni", "quadrupole_coupling_size_MHz": 5.48, "highest_NQR_line_MHz": 2.85}, "Ni6": {"Vzz_1e21_V_per_m2": 2.54, "asymmetry": 0.54, "isotope": "61Ni", "quadrupole_coupling_size_MHz": 9.94, "highest_NQR_line_MHz": 5.21}, "Ni7": {"Vzz_1e21_V_per_m2": 2.52, "asymmetry": 0.74, "isotope": "61Ni", "quadrupole_coupling_size_MHz": 9.88, "highest_NQR_line_MHz": 5.37}, "B1": {"Vzz_1e21_V_per_m2": 0.66, "asymmetry": 0.41, "Vzz_axis": "at 75° to its shortest bond (to Ni)", "isotope": "11B", "quadrupole_coupling_size_MHz": 0.649, "highest_NQR_line_MHz": 0.333}, "B2": {"Vzz_1e21_V_per_m2": 0.67, "asymmetry": 0.42, "Vzz_axis": "at 70° to its shortest bond (to Ni)", "isotope": "11B", "quadrupole_coupling_size_MHz": 0.658, "highest_NQR_line_MHz": 0.339}, "B3": {"Vzz_1e21_V_per_m2": 0.59, "asymmetry": 0.71, "Vzz_axis": "at 66° to its shortest bond (to Ni)", "isotope": "11B", "quadrupole_coupling_size_MHz": 0.575, "highest_NQR_line_MHz": 0.311}, "B4": {"Vzz_1e21_V_per_m2": 0.62, "asymmetry": 0.36, "Vzz_axis": "at 79° to its shortest bond (to Ni)", "isotope": "11B", "quadrupole_coupling_size_MHz": 0.607, "highest_NQR_line_MHz": 0.31}}}, "ground_state": {"method": "r²SCAN", "program": "our DFT code", "energy_above_hull_meV_per_atom": 0, "magnetic_order": "none"}, "notes_on_the_results": {"notes": ["By Löwdin's projections, B1's p orbital along the axis of Vzz holds 0.90 electrons, and the two across it 0.96 each on average; B2's p orbital along the axis of Vzz holds 0.90 electrons, and the two across it 0.95 each on average; B4's p orbital along the axis of Vzz holds 0.90 electrons, and the two across it 0.96 each on average. These counts move charge from anions to cations, so they compare only between sites with like neighbours, and to about 0.03 electron. In our tests an imbalance of under 0.2 electron followed the gradient poorly.", "The gradient at Ni1, Ni2, Ni3, Ni4, Ni5, Ni6 and Ni7 is less sure than the known error says. In our repeats of gradients over 0.3 × 10²¹ V/m² that passed our other checks, our DFT code's and VASP's sizes differed by over a quarter at 17 of 48 sites of Ni and 12 of 44 of Ir, against 4% of all others.", "At La, Ni1, Ni2, Ni3, Ni4, Ni5, Ni6 and Ni7, a coarser mesh of k-points may change the gradient by up to a quarter, or by 0.04 × 10²¹ V/m² where it is small.", "Where the asymmetry is near 1, Vzz's sign and axis say little."]}, "run_times": {"this_property": ["Our DFT code, r²SCAN single point with electric field gradients, 2 runs (38 atoms): 84 s (144 k-points) and 2.5 min (288 k-points) on 16 vCPUs (AMD EPYC).", "Our DFT code, r²SCAN single point (38 atoms, 256 k-points): 3.0 min on 16 vCPUs (AMD EPYC).", "Together these used 1.8 vCPU-hours."]}}